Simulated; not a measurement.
{"formula": "Ti2Pd3Pt", "space_group": "Cmmm", "property": "orbital make-up of the electronic states", "method": {"name": "r²SCAN, with Löwdin's projections of the states", "program": "our DFT code", "known_error": "In our tests on 61 crystals, our DFT code and VASP agreed within 0.05 eV on a centre and 1 point on a share nine times in ten, but another choice of orbitals often changes a share by 10 to 60% of itself, and typically moves a centre by 0.1 eV, or by 0.3 for an early metal's d and 0.7 for a metal's p."}, "notes": ["Our DFT code projects the states on free atoms' orbitals, made orthogonal by Löwdin's method, and our own script averages over energy, so counts and shares are approximate.", "A shell's centre is the mean energy of the middle 80% of its filled states, over all its element's atoms, and its marks are the means around their 10% and 90% points. Its count includes its share of the bonds, so a formally empty shell has one too.", "Energies are from the Fermi level, and states are counted down to −12 eV, or −17 for Ti 3d. A shell may have gaps between its marks, so its centre is a mean and needn't be a level. Weight in a distant band can pull a mark far out, and the centre too.", "Densities of states are of both spins, and are converged to about 5%, except beside narrow peaks and in dips. Those at the Fermi level are averaged over about 0.1 eV, so beside a steep edge they take in its tail.", "The rest of the states lies in shells that aren't named, such as most elements' outer s, or in no orbital, as between the atoms. Most metals' empty p shells aren't projected on, so their neighbours' counts and shares take in part of that weight.", "These states are calculated without spin–orbit coupling, which would split Pt 5d.", "The remaining notes are on the crystal's structure and ground state.", "r²SCAN can give a metal moments that are too large, or that the real one lacks, and can choose the wrong order."], "structure": {"cell": {"a": 3.912, "b": 11.881, "c": 3.898}, "sites": [["Ti", "4i", 0, 0.3414, 0], ["Pd", "2c", 0.5, 0, 0.5], ["Pd", "4j", 0, 0.1695, 0.5], ["Pt", "2a", 0, 0, 0]], "relaxed_in": "r²SCAN", "starting_structure": "a calculated one from the Alexandria database"}, "values": {"filled_shells": {"Ti 3d": {"electrons_per_atom": 2.7, "centre_eV": -2.4, "lower_mark_eV": -5.3, "upper_mark_eV": -0.3}, "Pd 4d": {"electrons_per_atom": 9.2, "centre_eV": -3.72, "lower_mark_eV": -5.5, "upper_mark_eV": -1.8}, "Pt 5d": {"electrons_per_atom": 9.0, "centre_eV": -3.89, "lower_mark_eV": -5.7, "upper_mark_eV": -1.7}}, "states_at_the_fermi_level_per_eV_per_atom": 0.48, "mean_states_per_eV_per_atom_in_ranges_from_the_fermi_level": {"−1.5 to 0 eV": 0.56, "−0.3 to 0 eV": 0.61, "0 to 0.3 eV": 0.52, "0 to 1.5 eV": 1.15}, "shares_at_the_fermi_level_percent": {"Ti 3d": 60, "Pd 4d": 18, "Pt 5d": 6, "the rest": 16}, "states_at_the_fermi_level_per_eV_per_atom_of_its_element": {"Ti 3d": 0.86, "Pd 4d": 0.17, "Pt 5d": 0.18}}, "ground_state": {"method": "r²SCAN", "program": "our DFT code", "energy_above_hull_meV_per_atom": 86, "magnetic_order": "ferromagnetic"}, "notes_on_the_results": {"notes": ["Within 1.5 eV of the Fermi level the density of states, per eV and atom and averaged over about 0.1 eV, is highest (1.65) at +1.00 eV. Within 1.5 eV of the Fermi level it is lowest (0.45) at +0.05 eV."]}, "run_times": {"this_property": ["Our DFT code, r²SCAN single point with density of states (6 atoms, 900 k-points, 5,508-point k-mesh for the density of states, spin-polarised): 2.1 min on 16 vCPUs (Intel Xeon)."]}}